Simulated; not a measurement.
{"formula": "Ca3Cr2H12", "space_group": "P-3m1", "property": "relaxed structure and formation energy", "method": {"name": "r²SCAN", "program": "dft", "known_error": "On compounds other than oxides and halides in our tests, it missed measured formation enthalpies by 0.06 eV per atom and volumes by 1.6% on average. Its competing phases and elements may have used any of our builds. Put on one zero, their energies agreed within 0.13 meV per atom in nine of ten, but about one magnetic run in fifty ended in another state."}, "notes": ["The hull is built from a list of measured and predicted phases of these elements, in the same method. Most of those were relaxed by a learned potential and then loosely by DFT, which in a few left the potential's cell as it was.", "In our tests the cohesive energies of 22 transition metals missed by 0.4 eV per atom on average, and a compound carries its elements' errors in proportion.", "The formation energy leaves out zero-point energy, which matters with so much hydrogen.", "A label such as Ca1 counts that element's sites, in the structure's order.", "The formation energy is relative to fcc Ca, antiferromagnetic bcc Cr and H₂ molecules.", "Our list of phases has no other structure of this formula, so none was compared.", "Its gap is called direct or indirect in the zone of the magnetic cell, which is twice as large as the crystal's primitive cell and folds its bands.", "r²SCAN can choose the wrong magnetic order, or give one to a crystal that really has none."], "caution": "Some of these results are doubtful; see the notes after them.", "structure": {"cell": {"a": 4.93, "c": 8.344}, "sites": [["Ca", "1a", 0, 0, 0], ["Ca", "2d", "1/3", "2/3", 0.3666], ["Cr", "2d", "1/3", "2/3", 0.7523], ["H", "6i", 0.1787, 0.8213, 0.6236], ["H", "6i", 0.5015, 0.4985, 0.8605]], "relaxed_in": "r²SCAN", "before_relaxation": {"source": "a guess, made by putting other elements into a known structure and scaling its cell", "space_group": "P-3m1", "cell": {"a": 5.103, "c": 8.195}, "sites": [["Ca", "1a", 0, 0, 0], ["Ca", "2d", "1/3", "2/3", 0.3623], ["Cr", "2d", "1/3", "2/3", 0.768], ["H", "6i", 0.1893, 0.8107, 0.6641], ["H", "6i", 0.4702, 0.5298, 0.8774]]}}, "values": {"formation_energy_eV_per_atom": -0.373, "energy_above_hull_meV_per_atom": 35, "cohesive_energy_eV_per_atom": 2.8, "band_gap_eV": 2.79, "gap_is_direct": false, "least_direct_gap_eV": 2.82, "density_g_per_cm3": 2.23, "volume_Å3_per_atom": 10.33, "magnetic_order": "antiferromagnetic", "kind_of_order_is_decided_in_this_method": true, "net_moment_μB_per_formula_unit": 0.0, "dimensions_of_bonding": 3, "is_polar": false, "nearest_neighbours_Å": {"Cr–H": 1.7, "Ca–H": 2.36}, "neighbours": {"Ca1": "12 H at 2.73 Å", "Ca2": "12 H (3 at 2.36, 6 at 2.47 and 3 at 2.52 Å) [CaH₁₂ cuboctahedron]", "Cr": "6 H at 1.70 Å [CrH₆ octahedron, angles 84 to 94°]", "H1": "1 Cr at 1.70 Å and 3 Ca (2 at 2.47 and 1 at 2.52 Å)", "H2": "1 Cr at 1.70 Å and 3 Ca (1 at 2.36 and 2 at 2.73 Å)"}, "shortest_distances_of_other_pairs_Å": {"Ca–Cr": 3.01, "Ca–Ca": 3.61}, "lowest_mixture_of_other_formulas": [{"formula": "CaCrH5", "space_group": "Pnma", "share_of_atoms": 0.824, "formation_energy_eV_per_atom": -0.351, "structure_is_by_analogy": true}, {"formula": "CaH2", "space_group": "Pnma", "share_of_atoms": 0.176, "formation_energy_eV_per_atom": -0.673, "structure_is_from": "the Materials Project"}], "energy_above_that_mixture_meV_per_atom": 35}, "notes_on_the_results": {"notes": ["DFT reaches this structure both by itself and after a learned potential has taken the relaxation's first steps. No distortion of lower symmetry was looked for, except any that an order of spins or orbitals brings, so the crystal may be unstable against one.", "Through its 12 H, Ca1 shares edges with 12 Ca and 6 Cr. Through its 12 H, Ca2 shares faces with 3 Ca and 4 Cr, edges with 3 Ca, and corners with 6 Ca. Through its 6 H, Cr shares faces with 4 Ca, and edges with 3 Ca.", "Without a U, the gap in r²SCAN of a compound with moments on an open d shell can be several times too narrow."]}, "run_times": {"relaxation_and_ground_state": ["The learned potential PET-OMat, first guess at the structure, which DFT may not use (17 atoms): 10 s on 4 vCPUs (Intel Xeon).", "r²SCAN single point, 8 runs: from 8 s (17 atoms, 75 k-points, light settings) to 19 s (34 atoms, 36 k-points, spin-polarised, light settings) on 4 vCPUs (Intel Xeon), summing to 1.7 min.", "r²SCAN single point, 6 runs (spin-polarised): from 5 s (34 atoms, 36 k-points, light settings) to 11 s (17 atoms, 288 k-points) on 16 vCPUs, summing to 54 s.", "r²SCAN relaxation (17 atoms, 75 k-points, spin-polarised, 6 steps): 8 s on 16 vCPUs (Intel Xeon).", "r²SCAN relaxation (17 atoms, 36 k-points, spin-polarised, 7 steps): 23 s on 4 vCPUs (Intel Xeon).", "r²SCAN single point with band energies, 2 runs (34 atoms, 144 k-points, spin-polarised): 16 s (bands at 29 k-points) and 34 s (bands at 68 k-points) on 16 vCPUs (Intel Xeon).", "Together these used 39 vCPU-minutes."]}}